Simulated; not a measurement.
{"formula": "NiRhZn2", "space_group": "P4/mmm", "property": "electric field gradients and quadrupole couplings", "method": {"name": "r²SCAN", "program": "our DFT code", "known_error": "In our tests on 74 crystals, 83 quadrupole couplings of various elements lay typically 10% from the measured ones, and within 25% four times in five, though small ones can be far off."}, "notes": ["The gradients are for atoms at rest. Vzz is the tensor's principal value of largest size. A coupling is the size of eQVzz/h, for the isotope's tabulated quadrupole moment Q (Stone, IAEA, INDC(NDS)-0833, 2021).", "The gradient at Ni is less sure than the known error says. In our repeats of gradients over 0.3 × 10²¹ V/m² that passed our other checks, our DFT code's and VASP's sizes differed by over a quarter at 17 of 48 sites of Ni and 12 of 44 of Ir, against 4% of all others."], "caution": "Some of these results are doubtful; see the notes after them.", "values": {"sites": {"Ni": {"Vzz_1e21_V_per_m2": 1.01, "asymmetry": 0.0, "isotope": "61Ni", "quadrupole_coupling_size_MHz": 3.97, "highest_NQR_line_MHz": 1.98}, "Rh": {"Vzz_1e21_V_per_m2": -1.0, "asymmetry": 0.0}, "Zn": {"Vzz_1e21_V_per_m2": 2.83, "asymmetry": 0.74, "Vzz_axis": "at right angles to c", "isotope": "67Zn", "quadrupole_coupling_size_MHz": 8.36, "highest_NQR_line_MHz": 2.31}}}, "structure": {"cell": {"a": 4.074, "c": 3.016}, "sites": [["Ni", "1a", 0, 0, 0], ["Rh", "1c", 0.5, 0.5, 0], ["Zn", "2e", 0, 0.5, 0.5]], "relaxed_in": "r²SCAN", "starting_structure": "a calculated one from the Open Quantum Materials Database"}, "ground_state": {"method": "r²SCAN", "program": "our DFT code", "energy_above_hull_meV_per_atom": 0, "magnetic_order": "none"}, "notes_on_the_results": {"notes": ["At Ni and Rh, a coarser mesh of k-points may change the gradient by up to a quarter, or by 0.04 × 10²¹ V/m² where it is small."]}, "run_times": {"this_property": ["Our DFT code, r²SCAN single point with electric field gradients (4 atoms, 19,600 k-points): 20 s on 16 vCPUs (AMD EPYC).", "Our DFT code, r²SCAN single point with electric field gradients (4 atoms, 7,448 k-points): 28 s on 4 vCPUs (AMD EPYC).", "Together these used 7.2 vCPU-minutes."]}}